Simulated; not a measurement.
{"formula": "Ce2PaO4Se", "space_group": "P4/mmm", "property": "Bader charges", "method": {"name": "r²SCAN+U (U = 1 eV on Ce), with Bader's analysis of the density", "program": "our DFT code", "known_error": "In our tests on over 100 crystals, our DFT code's and VASP's mean charges of an element differed by 0.01 e in the median, and by about 0.3 e at most, in perchlorates, where our DFT code's match a calculation with all the electrons."}, "notes": ["A Bader charge is not an oxidation state: in a salt it's usually smaller, and in an alloy it also counts how the atoms share the space.", "Our own script averages the atoms' charges, and gives any maximum of the density on a bond between two like atoms of a non-metal or metalloid to those atoms.", "Electrons between the atoms, as in an electride, count as an atom's unless the density has a maximum there.", "The values leave out spin–orbit coupling.", "The remaining notes are on the crystal's structure and ground state.", "Few compounds of Pa have been made, so a missing competing phase is likelier than usual.", "A partly filled 5f shell has several states in r²SCAN, and a calculation can end in one that is up to 0.1 eV per atom above the lowest, with another gap and another ranking of the magnetic orders.", "r²SCAN+U can choose the wrong magnetic order, or give one to a crystal that really has none."], "caution": "The crystal's structure or ground state is in some doubt; see the notes after the results.", "structure": {"cell": {"a": 3.929, "c": 9.074}, "sites": [["Ce", "2g", 0, 0, 0.2895], ["Pa", "1c", 0.5, 0.5, 0], ["O", "4i", 0, 0.5, 0.1494], ["Se", "1d", 0.5, 0.5, 0.5]], "relaxed_in": "r²SCAN+U (U = 1 eV on Ce)", "starting_structure": "a calculated one from the Alexandria database"}, "values": {"mean_charges_e": {"Ce": 1.99, "Pa": 2.72, "O": -1.33, "Se": -1.37}, "mean_basin_volumes_Å3": {"Ce": 19.1, "Pa": 16.5, "O": 12.7, "Se": 34.3}}, "ground_state": {"method": "r²SCAN+U", "program": "our DFT code", "energy_above_hull_meV_per_atom": 16, "magnetic_order": "ferromagnetic"}, "notes_on_the_results": {"notes": ["The remaining notes are on the crystal's structure and ground state.", "The ground state's moments on protactinium are the spins alone, without the orbital moments that spin–orbit coupling brings. The real moments on protactinium, and their order, may be quite different, or they may vanish.", "A distortion to a lower symmetry strains the crystal by up to 0.9% and shifts atoms by up to 0.06 Å, which is averaged out in the structure that is given.", "r²SCAN puts the filled 5f levels of protactinium too high and the empty ones too low, which can close a gap, and then makes its magnetic order unreliable. Such salts are usually insulators, so the real crystal may well have a gap.", "Spin–orbit coupling takes the ground state's density of states at the Fermi level from 0.26 to 0.32 per eV per atom."]}, "run_times": {"this_property": ["Our DFT code, r²SCAN+U single point with Bader charges (16 atoms, 384 k-points, spin-polarised): 19 min on 16 vCPUs (Intel Xeon)."]}}